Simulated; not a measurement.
{"formula": "MgFeTiO4", "space_group": "P4_122", "property": "altermagnetism and spin splitting", "method": {"name": "r²SCAN+U (U = 2.5 eV on Fe and 1.4 eV on Ti)", "program": "dft", "known_error": "Its classing of a given order agreed with a second analysis for all 137 antiferromagnets in our tests, so it is as sure as the calculated order and structure."}, "notes": ["The remaining notes are on the crystal's structure and ground state.", "In our tests on oxides, the gap in r²SCAN with a U missed measured ones by 0.5 eV on average, and was about as often too wide as too narrow.", "r²SCAN+U can choose the wrong magnetic order, or give one to a crystal that really has none."], "caution": "The crystal's structure or ground state is in some doubt; see the notes after the results.", "values": {"is_altermagnet": false, "largest_spin_moment_within_a_sphere_μB": 3.34, "best_other_order_less_best_altermagnet_meV_per_magnetic_atom": -0.9}, "structure": {"cell": {"a": 6.057, "c": 8.338}, "sites": [["Mg", "4a", 0, 0.2476, 0], ["Fe", "4c", 0.2481, 0.2481, 0.375], ["Ti", "4b", 0.5, 0.2404, 0], ["O", "8d", 0.0315, 0.2641, 0.7518], ["O", "8d", 0.2603, 0.4771, 0.9856]], "relaxed_in": "r²SCAN+U (U = 2.5 eV on Fe and 1.4 eV on Ti)", "starting_structure": "a calculated one from the Open Quantum Materials Database"}, "ground_state": {"method": "r²SCAN+U", "program": "dft", "energy_above_hull_meV_per_atom": 4, "magnetic_order": "antiferromagnetic"}, "notes_on_the_results": {"notes": ["In the calculated order, spins are opposed in all of the Fe–Fe pairs at 3.66 Å and in half at 3.70 Å. The real crystal's pattern can be another.", "It isn't an altermagnet, since a translation takes one spin's atoms to the other's, which makes the two spins' bands the same at every k-point. Of the orders that were searched, the best altermagnet lies 0.9 meV per Fe higher.", "The remaining notes are on the crystal's structure and ground state.", "The lowest calculated mixture of competing phases rests on the fitted energy of Fe, with which that metal's compounds are usually off by 0.1 eV for each of its atoms, and seldom by over 0.3. Alloys and other metal-rich compounds of Fe are left out in r²SCAN+U, and one of them might lower the mixture."]}}